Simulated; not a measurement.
{"formula": "PdAu2F6", "space_group": "P-1", "property": "spin–orbit splittings at the band edges", "method": {"name": "r²SCAN with spin–orbit coupling", "program": "dft", "known_error": "In our tests on 11 semiconductors with no atom heavier than tellurium, r²SCAN's split-off energies were typically 5% under the measured ones (in Carrier and Wei, arXiv:cond-mat/0403409), while its gaps are usually too narrow, and its spin splittings have had only one test against measurement (Sakano et al., arXiv:1205.3005)."}, "notes": ["The bands, and so the gap, were made self-consistent with spin–orbit coupling, with no atom moved.", "The crystal has an inversion, which with time reversal keeps every level twofold, so no band's spins are split.", "Coordinates of k are in the reciprocal axes of the conventional cell."], "caution": "The crystal's structure or ground state is in some doubt; see the notes after the results.", "values": {"r²SCAN_gap_without_the_coupling_eV": 0.5, "r²SCAN_gap_with_the_coupling_eV": 0.51, "valence_top_at": "Γ", "conduction_bottom_at": "near k = (0.19, 0.06, −0.38)", "valence_spin_splitting_meV": 0, "valence_spin_splitting_coefficient_α_eV_Å": 0, "conduction_spin_splitting_meV": 0, "conduction_spin_splitting_coefficient_α_eV_Å": 0}, "structure": {"cell": {"a": 4.407, "b": 4.638, "c": 6.352, "alpha": 75.46, "beta": 91.36, "gamma": 90.79}, "sites": [["Pd", "1a", 0, 0, 0], ["Au", "2i", 0.4215, 0.5895, 0.6621], ["F", "2i", 0.0682, 0.3106, 0.7228], ["F", "2i", 0.2401, 0.139, 0.379], ["F", "2i", 0.3252, 0.7474, 0.9416]], "relaxed_in": "r²SCAN+rVV10", "starting_structure": "a calculated one from the Alexandria database"}, "ground_state": {"method": "r²SCAN+rVV10", "program": "dft", "energy_above_hull_meV_per_atom": 50, "magnetic_order": "none"}, "notes_on_the_results": {"notes": ["Without the coupling, neither edge is a threefold level that lies clear of the other bands, so no split-off energy is given.", "The remaining notes are on the crystal's structure and ground state.", "In r²SCAN+rVV10, a gap as narrow as this crystal's is often half the real one, or less."]}, "run_times": {"this_property": ["r²SCAN single point (9 atoms, 72 k-points): 10 s on 4 vCPUs (AMD EPYC).", "r²SCAN single point (9 atoms, 288 k-points): 10 s on 16 vCPUs (AMD EPYC).", "r²SCAN single point with band energies (9 atoms, 192 k-points, bands at 467 k-points): 11 s on 16 vCPUs (AMD EPYC).", "r²SCAN single point with band energies (9 atoms, 192 k-points, bands at 45 k-points): 17 s on 4 vCPUs (AMD EPYC).", "r²SCAN+SOC single point with band energies (9 atoms, 120 k-points, with a search for the band edges over many further k-points): 13 s on 16 vCPUs (AMD EPYC).", "Together these used 11 vCPU-minutes."]}}